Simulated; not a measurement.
{"formula": "Bi2CuO4", "space_group": "I4/mmm", "property": "band gap and magnetic moments under pressure", "method": {"name": "r²SCAN, from cells of slightly less and more volume with the shape and atoms relaxed, at 0 K", "program": "dft", "known_error": "In our tests of r²SCAN on nine mostly stiff crystals without moments, the gap's dE/d ln V was on average 1.0 eV from the measured one and its dE/dP 7 meV per GPa, though a soft crystal's error per GPa can be many times that, and those tests say nothing of a magnet's slopes."}, "notes": ["The slopes leave out spin–orbit coupling, which can change them.", "The remaining notes are on the crystal's structure and ground state.", "r²SCAN binds monovalent Cu in oxides too weakly against divalent Cu and the metal, by about 0.1 eV for each Cu atom in our test against measurement. So it makes Cu₂O unstable against CuO and Cu, though the real one is stable.", "r²SCAN can choose the wrong magnetic order, or give one to a crystal that really has none."], "caution": "Some of these results are doubtful; see the notes after them.", "values": {"gap_slope_with_pressure_meV_per_GPa": 2.3, "gap_slope_with_log_volume_eV": -0.34, "least_direct_gap_slope_with_log_volume_eV": null, "log_moment_slope_with_log_volume": 0.16, "hydrostatic_bulk_modulus_GPa": 145}, "structure": {"cell": {"a": 3.925, "c": 12.461}, "sites": [["Bi", "4e", 0, 0, 0.3517], ["Cu", "2a", 0, 0, 0], ["O", "4c", 0, 0.5, 0], ["O", "4d", 0, 0.5, 0.25]], "relaxed_in": "r²SCAN", "starting_structure": "a calculated one from the Alexandria database"}, "ground_state": {"method": "r²SCAN", "program": "dft", "energy_above_hull_meV_per_atom": 115, "band_gap_eV": 0.26, "band_gap_with_spin_orbit_eV": 0.26, "magnetic_order": "antiferromagnetic"}, "notes_on_the_results": {"notes": ["With 1% less and more volume (steps of 0.01 in ln V), and the shape and atoms relaxed, in the same magnetic order, the pressure changes by +1.48 and −1.41 GPa, which is a bulk modulus of 145 GPa. Each 1% of volume changes a by 0.27% and c by 0.47%.", "The r²SCAN gap changes by +3 meV when squeezed and by −4 meV when stretched, so dE/d ln V is −0.34 eV and dE/dP is 2.3 meV per GPa.", "The least direct gap changes by −30 meV when squeezed and by +26 meV when stretched. Those make no single slope. The squeezed side alone gives a dE/d ln V of 3.03 eV and the stretched side 2.55, and neither counts as a result.", "The integral of the spin density's size, which is 0.10 μB per atom, changes by −0.17% when squeezed and by +0.16% when stretched, so d ln m/d ln V is 0.16.", "A slope of under 1 eV in the volume is within the method's error, so even its sign is unsure.", "The remaining notes are on the crystal's structure and ground state.", "The crystal lies 115 meV per atom above another structure of this formula, a measured one (COD 1006031) in space group P4/ncc.", "Without a U, the gap in r²SCAN of a compound with moments on an open d shell can be several times too narrow."]}, "run_times": {"this_property": ["r²SCAN relaxation in a fixed cell, 6 runs (14 atoms, 200 k-points, spin-polarised): from 8 s (1 step) to 16 s (3 steps) on 16 vCPUs (AMD EPYC), summing to 73 s.", "r²SCAN single point with band energies, 3 runs (14 atoms, 200 k-points, spin-polarised): from 16 s to 17 s (both of those: bands at 128 k-points) on 16 vCPUs (AMD EPYC), summing to 49 s.", "Together these used 33 vCPU-minutes."]}}